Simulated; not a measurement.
{"formula": "NaLiRuCl6", "space_group": "P-31c", "property": "relaxed structure and formation energy", "method": {"name": "r²SCAN", "program": "dft", "known_error": "On oxides and halides in our tests, it missed measured formation enthalpies by 0.07 eV per atom and volumes by 1% on average. Its competing phases and elements may have used any of our builds. Put on one zero, their energies agreed within 0.13 meV per atom in nine of ten, but about one magnetic run in fifty ended in another state."}, "notes": ["A learned potential took the relaxation's first steps, and DFT finished it. No distortion of lower symmetry was looked for, except any that an order of spins or orbitals brings, so the crystal may be unstable against one.", "The hull is built from a list of measured and predicted phases of these elements, in the same method. Most of those were relaxed by a learned potential and then loosely by DFT, which in a few left the potential's cell as it was.", "In our tests the cohesive energies of 22 transition metals missed by 0.4 eV per atom on average, and a compound carries its elements' errors in proportion.", "The formation energy is relative to bcc Na, bcc Li, hcp Ru and Cl₂ molecules.", "Our list of phases has no other structure of this formula, so none was compared.", "Its gap is called direct or indirect in the zone of the magnetic cell, which is twice as large as the crystal's primitive cell and folds its bands.", "The calculation leaves out spin–orbit coupling, which is strong on Ru, and can change or remove the moments, and with them the order and any gap.", "r²SCAN can choose the wrong magnetic order, or give one to a crystal that really has none."], "caution": "Some of these results are doubtful; see the notes after them.", "structure": {"cell": {"a": 6.315, "c": 11.975}, "sites": [["Na", "2b", 0, 0, 0], ["Li", "2c", "1/3", "2/3", 0.25], ["Ru", "2d", "2/3", "1/3", 0.25], ["Cl", "12i", 0.0233, 0.3717, 0.6373]], "relaxed_in": "r²SCAN", "before_relaxation": {"source": "a calculated one from the Alexandria database", "space_group": "P-31c", "cell": {"a": 6.385, "c": 12.203}, "sites": [["Na", "2b", 0, 0, 0], ["Li", "2c", "1/3", "2/3", 0.25], ["Ru", "2d", "2/3", "1/3", 0.25], ["Cl", "12i", 0.024, 0.3738, 0.6392]]}}, "values": {"formation_energy_eV_per_atom": -1.331, "energy_above_hull_meV_per_atom": 15, "cohesive_energy_eV_per_atom": 3.19, "band_gap_eV": 0.43, "gap_is_direct": true, "least_direct_gap_eV": 0.43, "density_g_per_cm3": 2.76, "volume_Å3_per_atom": 22.98, "magnetic_order": "antiferromagnetic", "kind_of_order_is_decided_in_this_method": true, "net_moment_μB_per_formula_unit": 0.0, "dimensions_of_bonding": 3, "is_polar": false, "nearest_neighbours_Å": {"Ru–Cl": 2.34, "Li–Cl": 2.53, "Na–Cl": 2.81}, "neighbours": {"Na": "6 Cl at 2.81 Å [NaCl₆ octahedron]", "Li": "6 Cl at 2.53 Å [LiCl₆ octahedron, angles 79 to 94°]", "Ru": "6 Cl at 2.34 Å [RuCl₆ octahedron]", "Cl": "1 Ru at 2.34 Å, 1 Li at 2.53 Å and 1 Na at 2.81 Å"}, "shortest_distances_of_other_pairs_Å": {"Li–Ru": 3.65}, "lowest_mixture_of_other_formulas": [{"formula": "Li2RuCl6", "space_group": "P-31c", "share_of_atoms": 0.5, "formation_energy_eV_per_atom": -1.337, "structure_is_by_analogy": true}, {"formula": "Na2RuCl6", "space_group": "P2_1/c", "share_of_atoms": 0.5, "formation_energy_eV_per_atom": -1.355, "structure_is_from": "Alexandria"}], "energy_above_that_mixture_meV_per_atom": 15}, "notes_on_the_results": {"notes": ["Through its 6 Cl, Na shares corners with 6 Li and 6 Ru. Through its 6 Cl, Li shares edges with 3 Ru, and corners with 6 Na. Through its 6 Cl, Ru shares edges with 3 Li, and corners with 6 Na.", "A distortion to a lower symmetry strains the crystal by up to 0.3% and shifts atoms by up to 0.02 Å, which is averaged out in the structure that is given.", "Without a U, the gap in r²SCAN of a compound with moments on an open d shell can be several times too narrow."]}, "run_times": {"relaxation_and_ground_state": ["The learned potential PET-MAD, first guess at the structure, which DFT may not use (18 atoms): 19 s on 4 vCPUs (Intel Xeon).", "r²SCAN single point, 4 runs (18 atoms, spin-polarised): from 54 s (32 k-points) to 88 s (75 k-points, light settings) on 4 vCPUs (Intel Xeon), summing to 4.4 min.", "r²SCAN single point, 4 runs (spin-polarised): from 15 s (18 atoms, 96 k-points, light settings) to 33 s (18 atoms, 320 k-points) on 16 vCPUs (Intel Xeon), summing to 93 s.", "r²SCAN relaxation (18 atoms, 144 k-points, spin-polarised, 4 steps): 85 s on 16 vCPUs (AMD EPYC).", "r²SCAN single point (18 atoms, 75 k-points, light settings): 12 s on 4 vCPUs (Intel Xeon).", "r²SCAN single point, 15 runs (spin-polarised): from 9 s (18 atoms, 75 k-points, light settings) to 2.4 min (36 atoms, 54 k-points) on 16 vCPUs, summing to 9.0 min.", "r²SCAN relaxation, 3 runs (spin-polarised): from 18 s (18 atoms, 48 k-points, 7 steps) to 48 s (36 atoms, 24 k-points, 5 steps) on 16 vCPUs, summing to 86 s.", "r²SCAN single point with band energies, 3 runs (36 atoms, 54 k-points, spin-polarised): from 49 s (bands at 38 k-points) to 2.3 min (bands at 108 k-points) on 16 vCPUs, summing to 4.7 min.", "Together these used 5.2 vCPU-hours."]}}